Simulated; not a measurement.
{"material": "Al0.83Sc0.17N with O on 6.25% of the anion sites and compensating vacancies on 2.08% of the cation sites, stress-free", "series": ["Wurtzites with 3 O on anion sites and 1 cation vacancy, in a cell of 48 formula units, stress-free: the host changes", "Al0.83Sc0.17N with 3n O on anion sites and n cation vacancies, in a cell of 48 formula units, stress-free: the number n changes"], "method": "Plane-wave PAW DFT in our DFT code, with static nuclei, in a neutral periodic cell of 48 formula units, Al39Sc8N45O3. Structures were searched with the learned potential PET-MAD, which also proposed the steps, and relaxed on r²SCAN+rVV10's forces at the k-point (¼, ¼, ¼). Values in r²SCAN, PBEsol and LDA are each relaxed again in that functional, on its own lattice, and HSE06's are single points on the r²SCAN+rVV10 structures. Energies, gaps and charges are taken on four k-points that include Γ, after a search for lower electronic states, which also tries spin in the main method, and in the others if the gap is narrow. A gap is between the last filled and the first empty level there, a defect's included. The smooth cutoff is centred at 570 eV, or 510 eV in HSE06. The cell's size and c/a are free, and it keeps its hexagonal shape. The cations are in one fixed quasi-random arrangement. Coordinations are Hoppe's effective ones, with their weighted bond lengths. The dopants' and vacancies' sites aren't searched again in the reversed state, so it can differ in energy.", "known_errors": ["The checks against measurements give mean differences, for r²SCAN+rVV10 unless another method is named. Our marks were set beforehand. A value's is in brackets, and changes between compositions or stresses have to be within 50% of their size, with 80% going the right way.", "The polarisation, against the remanent one of AlScN, AlBN, AlYN, AlGdN, GaScN and ZnMgO films: 7% off on 15 values (mark 10%); the changes are 37% off; 6 of 6 go the right way. This met our marks.", "The steepest slope of a uniform reversal's energy against its polarisation, in stress-free cells, against alloy films' coercive fields: 4.0 times as large on 9 values (mark 50%). This missed our marks. In clamped AlScN it's 6 times. Films switch by nuclei and moving walls.", "That slope's relative changes, against those of coercive fields: the changes are 39% off; 12 of 14 go the right way. This met our marks.", "Barriers have no measured values. Other dopants weren't checked, nor the effects of vacancies.", "VASP's r²SCAN+rVV10 differs by 1% on 6 barriers (of 228 meV per formula unit on average).", "In undoped crystals, on 24 barriers (of 409 meV per formula unit on average), the differences from the RPA are 3% for r²SCAN+rVV10, 4% for r²SCAN, 8% for PBEsol, 4% for LDA and 2% for HSE06.", "The free path is searched twice, the second time harder, and the lower sound one is kept. ", "Our DFT code warns that the Berry phases' mesh is coarse, but 2×2×4 k-points changed 7 polarisations by 0.2% at most.", "Another quasi-random arrangement of the dopants changed 12 uniform barriers by 4% on average, and 19 meV per formula unit at most."], "starting_state": {"r²SCAN+rVV10": {"a_A": 3.182, "c_A": 4.977, "c_over_a": 1.564, "mean_u": 0.3888, "least_and_most_buckling_of_a_column_A": [0.3, 0.65], "volume_per_cation_site_A3": 21.82, "by_element": {"Al": {"coordination": 4.0, "bond_A": 1.892, "bader_charge_e": 2.5}, "Sc": {"coordination": 4.0, "bond_A": 2.061, "bader_charge_e": 1.9}, "N": {"coordination": 3.8, "bond_A": 1.913, "bader_charge_e": -2.39}, "O": {"coordination": 2.8, "bond_A": 1.837, "bader_charge_e": -1.68}}}, "gap_eV": {"r²SCAN+rVV10": 3.99, "HSE06": 4.92}}, "uniform_reversal": {"by the layered hexagonal structure": {"motion": "Each buckled layer flattens, and buckles the other way.", "no_band_to_a_reversed_state": "In r²SCAN+rVV10 the reversed state had 1 of its 24 columns turn back. It ended with a mean buckling of 0.51 Å the reversed way, 0 columns flat, and its atoms 0.11 Å rms sideways from their sites."}}, "run_times": ["one route's r²SCAN+rVV10 relaxations and elastic bands in our DFT code, with starts and steps from PET-MAD (95 atoms): 213 s on 8 vCPUs (AMD EPYC).", "r²SCAN+rVV10 single points in our DFT code, with a search for lower electronic states and Bader charges (95 atoms): 236 s on 16 vCPUs (AMD EPYC).", "the phases, bands and saddle relaxed again in r²SCAN, in our DFT code, with steps from PET-MAD (95 atoms): 103 s on 8 vCPUs (AMD EPYC).", "r²SCAN single points in our DFT code, with a search for lower electronic states (95 atoms): 98 s on 16 vCPUs (AMD EPYC).", "the phases, bands and saddle relaxed again in PBEsol, in our DFT code, with steps from PET-MAD (95 atoms): 108 s on 8 vCPUs (AMD EPYC).", "PBEsol single points in our DFT code, with a search for lower electronic states (95 atoms): 37 s on 16 vCPUs (AMD EPYC).", "the phases, bands and saddle relaxed again in LDA, in our DFT code, with steps from PET-MAD (95 atoms): 128 s on 8 vCPUs (AMD EPYC).", "LDA single points in our DFT code, with a search for lower electronic states (95 atoms): 32 s on 16 vCPUs (AMD EPYC).", "HSE06 single points in our DFT code, with a search for lower electronic states (95 atoms): 39 s on one H200."]}